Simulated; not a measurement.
{"formula": "Cs2Y2NpSe6", "space_group": "C2/m", "property": "refractive index and optical absorption", "method": {"name": "r²SCAN+rVV10 by independent particles, moved to HSE06's gap, without excitons, local fields, phonons or spin–orbit coupling", "program": "dft", "known_error": "We have no test on magnets, and in our tests on 54 other crystals with direct gaps over 1.2 eV, it missed the refractive index measured below the gap by 3% on average."}, "notes": ["In a magnet one shift for all transitions is crude, and those within an ion's own shell, which colour many such crystals, are missing. With Np, spin–orbit coupling could lower the edge by anything from almost nothing to about 1.2 eV, and no value from this spectrum is corrected for that. If p, d or f levels of Np form a band edge, spin–orbit coupling mixes them, which can brighten a weak or forbidden transition, though not one that parity forbids, and can shrink the spread between polarisations. r²SCAN+rVV10 misplaces the f levels of Np, so the transitions from or to them are unreliable.", "Spin–orbit coupling, which is left out, splits a partly filled f shell, and may change the gap and this spectrum markedly.", "The onsets share the error of HSE06's gap. We have no test on such magnets, and in our tests on four magnetic dioxides of actinides HSE06 missed the measured gap by 0.3 eV on average.", "The remaining notes are on the crystal's structure and ground state.", "A partly filled 5f shell has several states in r²SCAN, and a calculation can end in one that is up to 0.1 eV per atom above the lowest, with another gap and another ranking of the magnetic orders.", "The ground state's moments on neptunium are the spins alone, without the orbital moments that spin–orbit coupling brings. The real moments on neptunium, and their order, may be quite different, or they may vanish.", "r²SCAN puts the filled 5f levels of neptunium too high and the empty ones too low, so the real gap may be much wider than r²SCAN's.", "With spin–orbit coupling a gap in r²SCAN+rVV10 is usually too narrow, so it needn't be nearer the real one than the gap without.", "r²SCAN+rVV10 can choose the wrong magnetic order, or give one to a crystal that really has none."], "caution": "The crystal's structure or ground state is in some doubt; see the notes after the results.", "structure": {"cell": {"a": 7.192, "b": 12.459, "c": 8.826, "beta": 106.1}, "sites": [["Cs", "4g", 0, 0.1686, 0], ["Y", "4h", 0, 0.3332, 0.5], ["Np", "2c", 0, 0, 0.5], ["Se", "4i", 0.2671, 0, 0.3163], ["Se", "8j", 0.2274, 0.1643, 0.684]], "relaxed_in": "r²SCAN+rVV10", "starting_structure": "a calculated one from the Alexandria database"}, "values": {"refractive_index_at_long_wavelengths": 2.21, "electronic_permittivity": 4.86, "refractive_index_at_589_nm": 2.34, "refractive_index_at_589_nm_by_polarisation": {"perpendicular to the ab plane": 2.2, "at 6° from a": 2.4, "nearly perpendicular to the ac plane": 2.41}, "birefringence_at_long_wavelengths": 0.146, "birefringence_at_589_nm": 0.209, "abbe_number": null, "onset_of_direct_absorption_at_1_per_μm_eV": 2.76, "onset_above_band_gap_eV": 0.28, "onset_of_direct_absorption_at_10_per_μm_eV": 3.17, "direct_absorption_at_589_nm_per_μm": 0, "efficiency_of_an_ideal_solar_cell_0.5_μm_thick_by_direct_absorption_percent": 7.0}, "ground_state": {"method": "r²SCAN+rVV10", "program": "dft", "energy_above_hull_meV_per_atom": 0, "magnetic_order": "antiferromagnetic"}, "notes_on_the_results": {"notes": ["Every transition is moved up by 1.10 eV, which makes the least direct gap 2.58 eV, as in HSE06. The band gap in HSE06 is 2.48 eV, and without phonons nothing is absorbed between the two.", "The transition across r²SCAN+rVV10's least direct gap is forbidden or nearly so: its Kane energy 2|p|²/m is under 0.01 eV. The first transition at that point whose mean Kane energy is 1 eV or more lies 2.08 eV higher.", "Some polarisation reaches 1 per μm at 2.69 eV, and at 2.98 eV all of them do, a spread of 0.30 eV. The first polarisation lies at 30° from a and the last at 41° from c, 78° apart. In between, the strongest absorption falls back to 1.5 per μm, at 2.90 eV.", "Up to 10 eV, the mean ε₂, smoothed by 0.1 eV, has peaks of 5.6 at 4.9 eV and 6.9 at 7.4 eV.", "The mean index rises by 0.1380 from 656 to 486 nm, for an Abbe number of 9.7, which doesn't count, since the crystal absorbs at or near those wavelengths.", "Sunlight (AM1.5G) offers 6.5 mA/cm² above the band gap of 2.48 eV, of which a film 500 nm thick on a mirror, with no reflection at its front, absorbs 3.5 by direct transitions. With only the radiative loss of a perfect absorber with that gap, a film's efficiency would be 7.0%.", "The remaining notes are on the crystal's structure and ground state.", "The spins lie 7.2 Å or more apart and hardly couple, so they would be paramagnetic at all but the lowest temperatures.", "The ground state's band edges weren't searched for again with spin–orbit coupling, so its gap with that may be too wide."]}, "run_times": {"this_property": ["HSE06 single point with band energies, 2 runs (22 atoms, 12 k-points, bands at 8 k-points, spin-polarised): 12 to 25 min each on 32 vCPUs.", "PBEsol+U single point, 2 runs (22 atoms, 4 k-points, spin-polarised): 53 s to 4.4 min each on 4 vCPUs (Intel Xeon).", "PBEsol+U search for the lowest filling of the orbitals (22 atoms, 4 k-points, spin-polarised, light settings): 98 s on 4 vCPUs (AMD EPYC).", "r²SCAN+rVV10 single point with independent-particle optics, 2 runs (22 atoms, 48 k-points, spin-polarised): 2.6 min (1 k-point for the optics, 81 empty bands) and 48 min (174 empty bands, k·p interpolation between the k-points) on 16 vCPUs (AMD EPYC).", "Together these used 34 vCPU-hours."]}}